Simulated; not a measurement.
{"fragment": "BBB", "formula": "B3", "face": "CoAl(110)", "about": "Part of a survey of atoms and small clusters of C, B, Si and P, some with N or O, which a precursor or co-reactant might leave in the thermal atomic layer deposition of CoAl on itself. The slab was cut from the crystal at rev-vdW-DF2's lattice (a = 2.839 Å), and is 6.2 Å thick, with its lowest 50% of atoms held and Al and Co outermost. It's the face that NiAl and RhAl have lowest in rev-vdW-DF2, and its surface energy is 5% above that of CoAl's own lowest, (210), at the middle of the film's range of chemical potentials. In rev-vdW-DF2's tests of this slab with Cl, CO and an adatom, a finer k-mesh than the energies' moved an energy of adsorption by up to 0.02 eV (0.8%), a wider cell (where the site was the same) by 0.006 eV (0.3%), and more held layers by 0.04 eV (1.9%), where the percentages are of those energies' mean size. The clean slab has no moment in rev-vdW-DF2, but r²SCAN+rVV10 has a magnetic state that is 41 meV an atom lower, which isn't used.", "method": "Plane-wave PAW DFT. rev-vdW-DF2 made the structures and vibrations, from starts that learned potentials proposed, and r²SCAN+rVV10, optB88-vdW and RPBE are single points on those structures. optB88-vdW is close kin to rev-vdW-DF2, so their agreement shows little, and RPBE has no dispersion, so it binds large fragments too weakly. A star marks what is adsorbed. Each fragment is alone in its cell on a clean face, where a film that grows is crowded and rough. Energies are electronic, with no zero-point energy unless they say so. The slab is Al32Co32, with its lowest 32 atoms held, in a cell of 0.91 nm² by 20 Å, with a dipole correction. Its k-mesh is 2×2 shifted for structures and 3×3 shifted for energies, which are extrapolated from a Gaussian smearing of 0.2 eV. Each energy had a search for lower electronic states. rev-vdW-DF2's also tested for a magnet, and the other methods have spin only where it found one. Free molecules and solids were relaxed in rev-vdW-DF2 too, in cells and meshes of their own, and each method has one cutoff for them and the slab. Atoms count as bonded within 1.22 times the sum of their covalent radii plus 0.1 Å, and hollows of different stacking aren't told apart. Wavenumbers are with the slab held still, so by the reduced mass the stretch of a bond to one of its atoms is too low, by up to about half where that atom is much the lighter.", "search": "The learned potential PET-MAD relaxed 112 starts, which were made by docking it at random sites. It then tried 64 changes to the lowest. Another learned potential relaxed 144 more starts. DFT relaxed 2 of the proposed structures.", "known_errors": ["Against 9 binding energies of H, O and small molecules on Ru, Rh and Ir, derived from measurements, the mean absolute error was 0.33 eV (29% of the mean size) in rev-vdW-DF2, 0.49 (43%) in r²SCAN+rVV10, 0.33 (29%) in optB88-vdW and 0.29 (25%) in RPBE. In rev-vdW-DF2, all of them were too strong. RPBE's error is mostly that of NH₃ and two alkanes, which it binds too weakly or not at all. In rev-vdW-DF2, 7 differences between them of over 0.2 eV (0.61 on average) were 25% off, and 100% had the right sign. So rev-vdW-DF2 missed our pass mark (0.2 eV and 25%, with differences under 50% off and 85% right in sign). Trends between faces are barely tested. No measured case had a halogen, a precursor or a large ligand, or was on Mo or a compound.", "No measured case had B, Si, P, a bare cluster or a C–C scission, and the error in an energy of formation grows with each atom.", "A random 75 early fragments were searched again, about three times as hard and from another seed. In rev-vdW-DF2 that found a state over 0.1 eV lower (3% of a mean formation energy) in 6 of them, by at most 0.8 eV. The larger ones among them had had about 50 to 65 starts on PET-MAD, where later ones have 112."], "first_starts_that_became_something_else_on_PET-MAD": {"cyclo[BBB]*": 3}, "formation_energy_eV": {"reaction": "3 BH3(g) → BBB* + 4.5 H2(g)", "rev-vdW-DF2": -2.68, "r²SCAN+rVV10": -2.86, "optB88-vdW": -2.31, "RPBE": -2.02, "range": "0.84 eV, 34% of their mean size (0.55 eV without RPBE)", "signs": "agree"}, "formation_energy_per_atom_eV": {"rev-vdW-DF2": -0.89, "r²SCAN+rVV10": -0.95, "optB88-vdW": -0.77, "RPBE": -0.67}, "in_rev-vdW-DF2": {"bonded": "B to 2 Al and 2 Co (×2); B to 1 Co", "bonds_to_the_slab_Å": {"B1–Co(s)": [1.88, 2.07], "B1–Al(s)": [2.44, 2.44], "B2–Co(s)": [2.03], "B3–Co(s)": [1.88, 2.07], "B3–Al(s)": [2.44, 2.44]}, "own_bonds_Å": {"B1–B2": 1.6, "B2–B3": 1.6}, "bader_charge_e": -1.1, "bader_charges_e": {"B1": -0.46, "B2": -0.18, "B3": -0.46}, "work_function_eV": {"clean": 5.0, "with_it": 5.34}, "d_band_centre_of_the_bonded_atoms_when_clean_eV": -0.72, "largest_move_of_a_slab_atom_Å": 0.12, "wavenumbers_cm-1": "136 322 323 423 457 497 534 915 1210", "poses_and_their_eV_above_it_on_the_structures_mesh": [["B to 2 Al and 2 Co (×2); B to 1 Co", 0.0], ["B to 2 Al and 1 Co (×2); B to 2 Al and 2 Co", 0.32]], "structure_Å": "B1 0.00 0.00 1.28; B2 -0.86 -1.22 1.87; B3 -1.72 -2.43 1.28; Al(s) 1.66 -1.24 0.00; Al(s) -1.72 1.15 0.00; Co(s) -0.86 -1.22 -0.16; Co(s) 0.74 1.04 -0.11; Al(s) -3.38 -1.19 0.00; Al(s) 0.00 -3.59 0.00; Co(s) -2.45 -3.47 -0.11"}, "run_times": ["a search for a fragment's poses with the learned potential PET-MAD (67 atoms): 189 s on 16 vCPUs (AMD EPYC).", "relaxations with a learned potential, and not DFT (67 atoms): 12 s on one shared H100.", "rev-vdW-DF2 relaxation of a slab, 3 runs (64 to 67 atoms): 17 to 43 s each on 16 vCPUs (AMD EPYC, Intel Xeon).", "rev-vdW-DF2 single point on a slab, with a search for lower electronic states, 3 runs (64 to 67 atoms): 13 to 750 s each on 16 vCPUs (AMD EPYC).", "r²SCAN+rVV10 single point on a slab, with a search for lower electronic states, 2 runs (64 to 67 atoms): 66 to 79 s each on 16 vCPUs (AMD EPYC).", "optB88-vdW single point on a slab, with a search for lower electronic states, 2 runs (64 to 67 atoms): 20 to 28 s each on 16 vCPUs (AMD EPYC).", "RPBE single point on a slab, with a search for lower electronic states, 2 runs (64 to 67 atoms): 27 to 37 s each on 16 vCPUs (AMD EPYC, Intel Xeon).", "rev-vdW-DF2 force constants of an adsorbate by finite differences in the DFT code (67 atoms): 152 s on 16 vCPUs (AMD EPYC)."]}